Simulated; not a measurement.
{"material": "Ni₃B on AlGaN₂(10-10)", "family": "contacts to nitride semiconductors", "design": {"semiconductor": "AlGaN2", "face": "(10-10)", "contact": "Ni3B"}, "name": "Ni₃B on AlGaN₂(10-10)", "semiconductor": "AlGaN2", "semiconductor_face": "(10-10)", "contact": "Ni3B", "contact_structure": "relaxed from COD 8102955", "contact_space_group": "Pnma", "spin": "none, so any magnetic order is left out", "terminating_element": null, "segregated_element": null, "method": "Periodic cells of alternating semiconductor and contact, each with two interfaces and its own orientation of the contact, which takes the strain. The learned potential PET-MAD chose each cell's endings and arrangement. Our DFT code then relaxed all but the semiconductor's middle in r²SCAN (PAW, 480 eV). A barrier joins r²SCAN's Fermi level to the bulk's HSE06 band edges through the electrostatic potential in that middle, with spin–orbit coupling in the valence edge. It is the named face's, and the interface energy is the mean of that face's and the opposite one's. The interface energy is against the bulk semiconductor and the strained contact, whose strain energy is the learned potential's, at the chemical potentials given, which are in the middle of any range that is left free, and against the pure element for any added atoms. That with no reservoir has each cell at the potentials that favour it least, of those that the two crystals allow with the difference between the two mixed elements held as given. A relaxation has settled once its forces are under 0.12 eV/Å and the next step promises under 0.03 eV, or once they are under 0.35 eV/Å and two steps have gained under 0.03 eV.", "check_against_measurements": {"summary": "This method failed its comparison with measurements on such contacts. Against published electron barriers of 13 contacts on GaN and AlN, it was 1.16 eV off (root mean square), though studies of n-type and p-type layers differ by more than that among themselves. Within one study, the difference between two contacts was 1.00 eV off, which is worse than the 0.42 eV of predicting none. AlGaN₂, BN, most compounds and interface energies are unchecked. That comparison came before the search was made to favour stoichiometric faces, and a rerun of most of its cases was still worse than predicting none. The calculated gaps of GaN and AlN are 3.15 and 5.61 eV, against a measured 3.43 (Liu et al., MRS Proceedings) and 6.02 (Physical Review B 82, 075208, 2010). So these values are this method's, and aren't known to be a real contact's.", "properties": {}}, "notes": ["this face is nonpolar, but the ordered crystal's two sides differ, so the barrier is one side's, and is rough, as the potential's slope in the semiconductor's middle is followed in a straight line to the face", "every interface is clean and at 0 K; the search lets the outer 3 to 4 Å of each crystal mix, which for a reactive metal can take up most or all of the contact, as that may be only 11 Å thick", "the search is short and can miss the lowest arrangement, and the barriers have no image lowering or band bending", "the k-mesh is shifted to leave out the zone's centre, so states at a band's very edge aren't sampled; a negative barrier means that the Fermi level lies in the band, and its size is rough", "VASP supplied the band edges' small steps from the k-mesh to the true extrema, and the spin–orbit shift", "the two mixed elements' chemical potentials differ as the energies of formation of AlN and GaN do, or as nearly as the contact allows", "in choosing the cells, any more or less N than a stoichiometric face has was priced at whichever end of the semiconductor's range of chemical potentials favours it least", "AlGaN₂ is an ordered crystal, which stands for the alloy with equal parts"], "electron_barrier_eV": 2.08, "hole_barrier_eV": 2.1, "hse06_band_gap_eV": 4.18, "interface_energy_J_per_m2": 2.06, "interface_energy_with_no_reservoir_J_per_m2": 2.21, "values_are": "means over the cells", "cells_without_a_result": 0, "barrier_standard_error_eV": 0.19, "barrier_standard_error_is": "from the 0.27 eV by which such a contact's cells usually scatter", "chemical_potentials_against_the_elements_eV": {"Al": -2.6, "Ga": -0.65, "N": -0.65, "Ni": -0.16, "B": -0.48}, "cells": [{"contact_face": "(001)", "contact_strains_percent": [-0.8, -4.1], "area_angstrom2": 32.1, "formula": "Al16B13Ga18N34Ni36", "electron_barrier_eV": 2.03, "hole_barrier_eV": 2.15, "interface_energy_J_per_m2": 1.88, "rough_electron_barrier_at_the_opposite_face_eV": 1.33, "k_mesh": [6, 4, 1], "largest_force_eV_per_angstrom": 0.085, "relaxation_settled": true, "thickest_mixed_layer_angstrom": 0.0, "contact_atoms": 49, "contact_atoms_over_3.6_angstrom_from_the_semiconductors": 33, "structure_from_the_learned_potential": {"lattice_angstrom": [[0.0, 5.098, 0.0], [-6.291, 0.0, 0.0], [-1.567, 1.934, 37.437]], "species": ["Ni", "Ni", "Ni", "B", "B", "Ni", "Ni", "Ni", "Ni", "Ni", "Ni", "B", "Ga", "Ga", "N", "N", "N", "N", "Al", "Al", "N", "Ga", "Ga", "N", "Al", "N", "Al", "N", "Ga", "N", "Ga", "N", "Al", "N", "Al", "N", "Ga", "N", "Ga", "N", "Al", "N", "Al", "N", "Ga", "N", "Ga", "N", "Al", "N", "Al", "N", "Ga", "N", "Ga", "N", "Al", "N", "Al", "N", "Ga", "N", "Ga", "N", "Al", "Al", "N", "N", "N", "N", "Ga", "Ga", "Al", "Al", "N", "N", "N", "Ga", "N", "Ga", "B", "Ni", "Ni", "Ni", "B", "Ni", "Ni", "Ni", "B", "B", "Ni", "Ni", "Ni", "Ni", "Ni", "Ni", "B", "B", "Ni", "Ni", "Ni", "Ni", "Ni", "Ni", "B", "B", "Ni", "Ni", "Ni", "Ni", "Ni", "Ni", "B", "B", "Ni", "Ni", "Ni"], "cartesian_positions_angstrom": [[-5.083, 4.126, -14.292], [-1.211, 4.126, -14.293], [-3.147, 0.538, -14.184], [-6.292, 2.578, -13.892], [-3.146, 3.838, -13.348], [-6.293, 0.788, -13.131], [-1.966, 2.261, -12.911], [-4.329, 2.262, -12.91], [-0.003, 3.493, -12.146], [-1.906, 4.892, -12.065], [-4.389, 4.89, -12.067], [-3.145, 0.595, -10.671], [-4.894, 2.623, -10.536], [-1.401, 2.626, -10.535], [-4.485, 0.696, -10.293], [-1.805, 0.699, -10.292], [-4.718, 3.217, -8.694], [-1.575, 3.219, -8.692], [-1.58, 5.099, -8.561], [-4.71, 5.097, -8.562], [0.001, 0.585, -7.722], [-3.146, 2.536, -7.747], [-0.001, 2.549, -7.736], [-3.146, 0.575, -7.664], [-6.29, 0.012, -5.886], [-6.291, 3.213, -5.93], [-3.145, 0.002, -5.869], [-3.146, 3.207, -5.929], [-1.573, 2.55, -4.994], [-1.573, 0.584, -4.994], [-4.718, 2.55, -4.994], [-4.718, 0.584, -4.994], [-4.718, 0.012, -3.178], [-4.718, 3.217, -3.178], [-1.573, 0.012, -3.178], [-1.573, 3.217, -3.178], [-6.291, 2.55, -2.27], [-6.291, 0.584, -2.27], [-3.145, 2.55, -2.27], [-3.145, 0.584, -2.27], [-3.145, 0.012, -0.454], [-3.145, 3.217, -0.454], [-6.291, 0.012, -0.454], [-6.291, 3.217, -0.454], [-4.718, 2.55, 0.454], [-4.718, 0.584, 0.454], [-1.573, 2.55, 0.454], [-1.573, 0.584, 0.454], [-1.573, 0.012, 2.27], [-1.573, 3.217, 2.27], [-4.718, 0.012, 2.27], [-4.718, 3.217, 2.27], [-3.145, 2.55, 3.178], [-3.145, 0.584, 3.178], [-6.291, 2.55, 3.178], [-6.291, 0.584, 3.178], [-6.291, 0.012, 4.994], [-6.291, 3.217, 4.994], [-3.145, 0.012, 4.994], [-3.145, 3.217, 4.994], [-1.572, 2.553, 5.906], [-1.573, 0.587, 5.906], [-4.718, 2.551, 5.892], [-4.718, 0.59, 5.896], [-4.717, 5.114, 7.698], [-1.572, 5.11, 7.716], [-4.718, 3.222, 7.712], [-1.572, 3.213, 7.74], [-3.152, 0.591, 8.613], [-6.284, 0.591, 8.613], [-6.272, 2.55, 8.625], [-3.163, 2.55, 8.626], [-6.237, 5.122, 10.416], [-3.197, 5.123, 10.417], [-6.248, 3.234, 10.456], [-3.187, 3.235, 10.456], [-1.572, 0.628, 11.227], [-1.572, 2.637, 11.285], [-4.718, 0.651, 11.319], [-4.717, 2.598, 11.575], [-1.571, 0.234, 12.623], [-4.718, 4.996, 13.091], [-2.758, 3.67, 13.294], [-0.384, 3.671, 13.294], [-1.571, 2.202, 13.516], [-2.795, 0.927, 14.15], [-0.349, 0.926, 14.153], [-4.717, 2.521, 14.223], [-1.572, 4.545, 14.745], [-4.718, 0.696, 15.014], [-1.572, 2.725, 15.473], [-3.536, 4.231, 15.577], [-5.899, 4.229, 15.577], [-5.902, 1.656, 16.396], [-3.532, 1.656, 16.395], [-1.571, 0.148, 16.61], [-4.716, 3.19, 16.899], [-1.57, 1.965, 17.359], [-4.716, 5.003, 17.697], [-2.771, 3.492, 17.817], [-0.369, 3.492, 17.819], [-0.37, 0.959, 18.656], [-2.77, 0.96, 18.656], [-4.715, 2.45, 18.792], [-1.571, 4.523, 19.128], [-4.716, 0.638, 19.583], [-1.571, 2.708, 19.923], [-5.913, 4.205, 20.054], [-3.518, 4.206, 20.054], [-5.911, 1.647, 20.892], [-3.52, 1.647, 20.892], [-1.57, 0.157, 21.034], [-4.715, 3.186, 21.357], [-1.569, 1.967, 21.816], [-4.715, 4.999, 22.168], [-2.772, 3.498, 22.273], [-0.366, 3.498, 22.274]]}, "structure_relaxed_in_r2scan": {"lattice_angstrom": [[0.0, 5.098, 0.0], [-6.291, 0.0, 0.0], [-1.57, 1.95, 37.456]], "species": ["Ni", "Ni", "Ni", "B", "B", "Ni", "Ni", "Ni", "Ni", "Ni", "Ni", "B", "Ga", "Ga", "N", "N", "N", "N", "Al", "Al", "N", "Ga", "Ga", "N", "Al", "N", "Al", "N", "Ga", "N", "Ga", "N", "Al", "N", "Al", "N", "Ga", "N", "Ga", "N", "Al", "N", "Al", "N", "Ga", "N", "Ga", "N", "Al", "N", "Al", "N", "Ga", "N", "Ga", "N", "Al", "N", "Al", "N", "Ga", "N", "Ga", "N", "Al", "Al", "N", "N", "N", "N", "Ga", "Ga", "Al", "Al", "N", "N", "N", "Ga", "N", "Ga", "B", "Ni", "Ni", "Ni", "B", "Ni", "Ni", "Ni", "B", "B", "Ni", "Ni", "Ni", "Ni", "Ni", "Ni", "B", "B", "Ni", "Ni", "Ni", "Ni", "Ni", "Ni", "B", "B", "Ni", "Ni", "Ni", "Ni", "Ni", "Ni", "B", "B", "Ni", "Ni", "Ni"], "cartesian_positions_angstrom": [[-5.08, 4.119, -14.294], [-1.212, 4.119, -14.294], [-3.146, 0.527, -14.184], [-6.292, 2.562, -13.907], [-3.146, 3.824, -13.356], [-6.292, 0.781, -13.124], [-1.971, 2.25, -12.907], [-4.322, 2.25, -12.907], [-0.001, 3.474, -12.176], [-1.913, 4.848, -12.048], [-4.379, 4.847, -12.047], [-3.146, 0.622, -10.705], [-4.884, 2.647, -10.558], [-1.408, 2.647, -10.558], [-4.477, 0.714, -10.283], [-1.815, 0.713, -10.283], [-4.716, 3.228, -8.686], [-1.575, 3.228, -8.686], [-1.583, 5.108, -8.566], [-4.708, 5.108, -8.566], [-0.0, 0.596, -7.712], [-3.146, 2.542, -7.757], [-0.0, 2.557, -7.749], [-3.146, 0.587, -7.655], [-6.291, 0.013, -5.892], [-6.291, 3.213, -5.926], [-3.145, 0.004, -5.874], [-3.145, 3.207, -5.924], [-1.573, 2.55, -4.994], [-1.573, 0.584, -4.994], [-4.718, 2.55, -4.994], [-4.718, 0.584, -4.994], [-4.718, 0.012, -3.178], [-4.718, 3.217, -3.178], [-1.573, 0.012, -3.178], [-1.573, 3.217, -3.178], [-6.291, 2.55, -2.27], [-6.291, 0.584, -2.27], [-3.145, 2.55, -2.27], [-3.145, 0.584, -2.27], [-3.145, 0.012, -0.454], [-3.145, 3.217, -0.454], [-6.291, 0.012, -0.454], [-6.291, 3.217, -0.454], [-4.718, 2.55, 0.454], [-4.718, 0.584, 0.454], [-1.573, 2.55, 0.454], [-1.573, 0.584, 0.454], [-1.573, 0.012, 2.27], [-1.573, 3.217, 2.27], [-4.718, 0.012, 2.27], [-4.718, 3.217, 2.27], [-3.145, 2.55, 3.178], [-3.145, 0.584, 3.178], [-6.291, 2.55, 3.178], [-6.291, 0.584, 3.178], [-6.291, 0.012, 4.994], [-6.291, 3.217, 4.994], [-3.145, 0.012, 4.994], [-3.145, 3.217, 4.994], [-1.573, 2.552, 5.91], [-1.573, 0.588, 5.899], [-4.718, 2.55, 5.897], [-4.718, 0.59, 5.891], [-4.718, 5.112, 7.702], [-1.573, 5.109, 7.715], [-4.718, 3.219, 7.706], [-1.573, 3.212, 7.734], [-3.149, 0.592, 8.606], [-6.287, 0.592, 8.606], [-6.274, 2.549, 8.631], [-3.162, 2.549, 8.631], [-6.242, 5.122, 10.418], [-3.193, 5.122, 10.418], [-6.251, 3.234, 10.446], [-3.185, 3.234, 10.446], [-1.572, 0.628, 11.235], [-1.572, 2.64, 11.299], [-4.718, 0.655, 11.288], [-4.718, 2.601, 11.578], [-1.572, 0.22, 12.639], [-4.717, 5.01, 13.073], [-2.762, 3.674, 13.317], [-0.381, 3.674, 13.317], [-1.572, 2.203, 13.504], [-2.796, 0.928, 14.156], [-0.348, 0.928, 14.156], [-4.717, 2.513, 14.199], [-1.572, 4.545, 14.749], [-4.717, 0.678, 15.004], [-1.572, 2.724, 15.482], [-3.534, 4.228, 15.594], [-5.9, 4.228, 15.594], [-5.896, 1.666, 16.39], [-3.538, 1.666, 16.39], [-1.572, 0.159, 16.608], [-4.717, 3.198, 16.927], [-1.571, 1.978, 17.365], [-4.717, 5.015, 17.702], [-2.77, 3.499, 17.838], [-0.373, 3.499, 17.838], [-0.371, 0.962, 18.656], [-2.772, 0.962, 18.656], [-4.717, 2.47, 18.803], [-1.571, 4.532, 19.153], [-4.717, 0.648, 19.582], [-1.571, 2.709, 19.938], [-5.915, 4.222, 20.082], [-3.519, 4.222, 20.082], [-5.911, 1.658, 20.893], [-3.522, 1.658, 20.893], [-1.571, 0.156, 21.058], [-4.717, 3.196, 21.378], [-1.571, 1.967, 21.832], [-4.716, 5.017, 22.196], [-2.776, 3.494, 22.291], [-0.366, 3.495, 22.291]]}}, {"contact_face": "(010)", "contact_strains_percent": [-0.8, -3.4], "area_angstrom2": 64.1, "formula": "Al36B25Ga40N76Ni66", "electron_barrier_eV": 2.13, "hole_barrier_eV": 2.05, "interface_energy_J_per_m2": 2.24, "rough_electron_barrier_at_the_opposite_face_eV": 1.65, "k_mesh": [6, 2, 1], "largest_force_eV_per_angstrom": 0.075, "relaxation_settled": true, "thickest_mixed_layer_angstrom": 0.0, "contact_atoms": 91, "contact_atoms_over_3.6_angstrom_from_the_semiconductors": 54, "structure_from_the_learned_potential": {"lattice_angstrom": [[0.0, 5.098, 0.0], [-12.582, 0.0, 0.0], [6.246, 2.341, 39.333]], "species": ["Ni", "Ni", "Ni", "Ni", "Ni", "Ni", "Ni", "Ni", "Ni", "Ni", "Ni", "Ni", "B", "B", "Ni", "Ni", "Ni", "B", "Ni", "Ni", "B", "Ni", "B", "B", "Ga", "Ga", "Ga", "N", "N", "N", "Ga", "N", "N", "N", "Al", "Al", "N", "Al", "N", "Al", "N", "Ga", "N", "Ga", "Ga", "N", "N", "Ga", "Al", "N", "Al", "N", "N", "Al", "Al", "N", "N", "N", "N", "N", "Ga", "Ga", "Ga", "Ga", "Al", "N", "Al", "N", "Al", "N", "Al", "N", "Ga", "N", "Ga", "N", "Ga", "N", "Ga", "N", "Al", "N", "Al", "N", "Al", "N", "Al", "N", "Ga", "N", "Ga", "N", "Ga", "N", "Ga", "N", "Al", "N", "Al", "N", "Al", "N", "Al", "N", "Ga", "N", "Ga", "N", "Ga", "N", "Ga", "N", "Al", "N", "Al", "N", "Al", "N", "Al", "N", "Ga", "N", "Ga", "N", "Ga", "N", "Ga", "N", "Al", "N", "Al", "N", "Al", "N", "Al", "N", "Ga", "N", "Ga", "N", "Ga", "N", "Ga", "N", "Al", "Al", "Al", "N", "N", "Al", "N", "N", "N", "N", "Ga", "Ga", "Ga", "N", "N", "Ga", "Al", "Al", "N", "N", "N", "Al", "Al", "N", "N", "Ga", "N", "N", "N", "Ga", "Ga", "Ga", "B", "Ni", "Ni", "Ni", "Ni", "Ni", "Ni", "Ni", "Ni", "B", "Ni", "Ni", "B", "B", "Ni", "B", "Ni", "B", "B", "Ni", "Ni", "Ni", "Ni", "Ni", "Ni", "Ni", "Ni", "Ni", "Ni", "Ni", "Ni", "Ni", "Ni", "Ni", "B", "B", "B", "Ni", "Ni", "Ni", "B", "B", "B", "Ni", "Ni", "Ni", "Ni", "Ni", "Ni", "Ni", "Ni", "Ni", "Ni", "Ni", "Ni", "Ni", "Ni", "Ni", "Ni", "Ni", "Ni", "B", "B", "B", "B", "B", "B"], "cartesian_positions_angstrom": [[-1.467, 1.114, -17.124], [-9.788, 1.218, -16.938], [-5.686, 1.0, -16.904], [-0.664, 3.723, -17.027], [-4.782, 3.711, -16.886], [-8.984, 3.653, -16.867], [-12.041, 1.749, -16.282], [-3.548, 1.681, -16.205], [-11.176, 4.565, -16.191], [-2.703, 4.562, -16.023], [-7.703, 1.736, -15.795], [-6.941, 4.328, -15.782], [-12.356, 3.368, -15.2], [-3.721, 3.269, -15.117], [-10.37, 2.654, -14.988], [-5.496, 2.431, -14.956], [-1.663, 2.567, -14.986], [-8.452, 3.358, -14.879], [-9.255, 5.181, -14.804], [-0.623, 5.198, -14.826], [-6.628, 0.778, -14.405], [-4.692, 4.978, -14.424], [-2.508, 0.587, -14.378], [-10.841, 0.701, -13.565], [-6.599, 3.374, -13.254], [-0.005, 2.511, -13.26], [-3.337, 2.547, -13.19], [-3.237, 0.581, -13.164], [-6.325, 0.252, -13.146], [-12.197, 0.57, -13.159], [-9.216, 2.57, -13.028], [-9.562, 0.644, -12.949], [-12.569, 3.175, -11.451], [-3.173, 3.197, -11.414], [-3.152, 5.083, -11.387], [-12.534, 5.065, -11.385], [-6.329, 3.246, -11.322], [-6.284, 0.057, -11.275], [-9.426, 3.214, -11.269], [-9.43, 5.086, -11.217], [-1.555, 0.552, -10.526], [-1.573, 2.517, -10.509], [-4.695, 0.592, -10.449], [-4.741, 2.548, -10.462], [-11.03, 2.512, -10.428], [-7.852, 0.6, -10.39], [-11.025, 0.558, -10.387], [-7.847, 2.548, -10.365], [-1.566, 5.094, -8.662], [-1.572, 3.194, -8.697], [-4.706, 5.106, -8.62], [-4.718, 3.211, -8.652], [-11.022, 3.198, -8.629], [-11.021, 5.091, -8.583], [-7.856, 5.107, -8.57], [-7.863, 3.219, -8.581], [-3.13, 0.577, -7.742], [-0.02, 0.573, -7.721], [-6.273, 0.586, -7.711], [-9.442, 0.579, -7.703], [-3.138, 2.544, -7.738], [-0.017, 2.536, -7.722], [-6.276, 2.55, -7.698], [-9.448, 2.542, -7.698], [-6.286, 0.01, -5.888], [-6.287, 3.216, -5.9], [-3.14, 0.009, -5.906], [-3.144, 3.209, -5.926], [-12.587, 0.007, -5.895], [-12.586, 3.209, -5.916], [-9.437, 0.007, -5.883], [-9.44, 3.213, -5.899], [-7.864, 2.55, -4.994], [-7.864, 0.584, -4.994], [-4.718, 2.55, -4.994], [-4.718, 0.584, -4.994], [-1.573, 2.55, -4.994], [-1.573, 0.584, -4.994], [-11.009, 2.55, -4.994], [-11.009, 0.584, -4.994], [-4.718, 0.012, -3.178], [-4.718, 3.217, -3.178], [-1.573, 0.012, -3.178], [-1.573, 3.217, -3.178], [-11.009, 0.012, -3.178], [-11.009, 3.217, -3.178], [-7.864, 0.012, -3.178], [-7.864, 3.217, -3.178], [-6.291, 2.55, -2.27], [-6.291, 0.584, -2.27], [-3.145, 2.55, -2.27], [-3.145, 0.584, -2.27], [-12.582, 2.55, -2.27], [-12.582, 0.584, -2.27], [-9.436, 2.55, -2.27], [-9.436, 0.584, -2.27], [-3.145, 0.012, -0.454], [-3.145, 3.217, -0.454], [-12.582, 0.012, -0.454], [-12.582, 3.217, -0.454], [-9.436, 0.012, -0.454], [-9.436, 3.217, -0.454], [-6.291, 0.012, -0.454], [-6.291, 3.217, -0.454], [-4.718, 2.55, 0.454], [-4.718, 0.584, 0.454], [-1.573, 2.55, 0.454], [-1.573, 0.584, 0.454], [-11.009, 2.55, 0.454], [-11.009, 0.584, 0.454], [-7.864, 2.55, 0.454], [-7.864, 0.584, 0.454], [-1.573, 0.012, 2.27], [-1.573, 3.217, 2.27], [-11.009, 0.012, 2.27], [-11.009, 3.217, 2.27], [-7.864, 0.012, 2.27], [-7.864, 3.217, 2.27], [-4.718, 0.012, 2.27], [-4.718, 3.217, 2.27], [-3.145, 2.55, 3.178], [-3.145, 0.584, 3.178], [-12.582, 2.55, 3.178], [-12.582, 0.584, 3.178], [-9.436, 2.55, 3.178], [-9.436, 0.584, 3.178], [-6.291, 2.55, 3.178], [-6.291, 0.584, 3.178], [-12.582, 0.012, 4.994], [-12.582, 3.217, 4.994], [-9.436, 0.012, 4.994], [-9.436, 3.217, 4.994], [-6.291, 0.012, 4.994], [-6.291, 3.217, 4.994], [-3.145, 0.012, 4.994], [-3.145, 3.217, 4.994], [-1.567, 2.555, 5.904], [-1.568, 0.591, 5.903], [-11.015, 2.556, 5.917], [-11.012, 0.587, 5.927], [-7.866, 2.549, 5.886], [-7.868, 0.588, 5.894], [-4.714, 2.547, 5.878], [-4.718, 0.589, 5.882], [-4.711, 5.103, 7.674], [-7.881, 5.107, 7.695], [-1.552, 5.121, 7.711], [-4.701, 3.215, 7.695], [-7.869, 3.212, 7.71], [-11.022, 5.121, 7.755], [-1.554, 3.226, 7.737], [-11.03, 3.22, 7.76], [-6.29, 0.579, 8.561], [-3.145, 0.594, 8.566], [-6.274, 2.533, 8.556], [-9.439, 2.541, 8.609], [-3.134, 2.546, 8.602], [-9.431, 0.583, 8.646], [-0.017, 0.598, 8.686], [-0.015, 2.561, 8.696], [-6.322, 5.079, 10.337], [-3.093, 5.12, 10.346], [-6.254, 3.211, 10.373], [-3.142, 3.242, 10.422], [-9.409, 3.23, 10.445], [-9.42, 5.116, 10.491], [-0.048, 0.071, 10.553], [-0.026, 3.272, 10.593], [-4.743, 0.621, 11.173], [-7.813, 2.51, 11.241], [-10.998, 0.644, 11.286], [-7.808, 0.58, 11.274], [-1.66, 0.68, 11.324], [-10.943, 2.568, 11.349], [-4.734, 2.618, 11.374], [-1.624, 2.6, 11.498], [-4.445, 0.096, 12.442], [-7.167, 0.855, 13.097], [-2.573, 0.745, 13.117], [-11.14, 0.81, 13.173], [-3.507, 3.549, 13.172], [-12.043, 3.502, 13.211], [-7.922, 3.574, 13.297], [-5.709, 2.716, 14.203], [-1.535, 2.655, 14.322], [-3.844, 1.967, 14.322], [-10.001, 2.702, 14.352], [-4.788, 0.186, 14.321], [-12.256, 1.965, 14.396], [-8.158, 1.989, 14.406], [-0.527, 0.159, 14.489], [-10.865, 4.486, 14.497], [-9.051, 0.171, 14.477], [-6.61, 4.514, 14.438], [-2.294, 4.466, 14.538], [-6.953, 0.973, 15.575], [-2.768, 0.931, 15.624], [-11.156, 0.944, 15.68], [-3.566, 3.444, 15.651], [-12.0, 3.43, 15.715], [-7.762, 3.474, 15.688], [-9.896, 4.152, 16.506], [-1.5, 4.184, 16.544], [-5.667, 4.2, 16.443], [-9.065, 1.653, 16.504], [-0.695, 1.611, 16.546], [-4.868, 1.625, 16.441], [-6.845, 2.404, 17.723], [-11.096, 2.381, 17.795], [-2.675, 2.396, 17.776], [-8.685, 3.151, 17.758], [-0.354, 3.123, 17.804], [-4.514, 3.137, 17.697], [-7.86, 4.978, 17.712], [-12.072, 4.939, 17.79], [-3.658, 4.953, 17.74], [-10.228, 0.579, 17.742], [-1.822, 0.582, 17.824], [-6.009, 0.59, 17.715], [-9.074, 1.624, 19.001], [-0.67, 1.63, 19.085], [-4.847, 1.63, 18.963], [-9.884, 4.168, 18.991], [-1.487, 4.186, 19.082], [-5.644, 4.185, 18.975], [-6.953, 0.916, 19.801], [-11.171, 0.865, 19.903], [-2.773, 0.954, 19.892], [-7.771, 3.499, 19.772], [-11.98, 3.486, 19.899], [-3.574, 3.465, 19.878], [-9.008, 0.16, 21.101], [-0.574, 0.126, 21.277], [-4.756, 0.199, 21.123], [-9.989, 2.681, 21.074], [-1.566, 2.698, 21.232], [-5.742, 2.7, 21.011], [-6.586, 4.524, 21.049], [-10.863, 4.492, 21.225], [-2.411, 4.53, 21.092], [-8.158, 1.957, 20.977], [-12.326, 1.925, 21.096], [-3.877, 2.004, 21.191]]}, "structure_relaxed_in_r2scan": {"lattice_angstrom": [[0.0, 5.098, 0.0], [-12.582, 0.0, 0.0], [6.262, 2.371, 39.353]], "species": ["Ni", "Ni", "Ni", "Ni", "Ni", "Ni", "Ni", "Ni", "Ni", "Ni", "Ni", "Ni", "B", "B", "Ni", "Ni", "Ni", "B", "Ni", "Ni", "B", "Ni", "B", "B", "Ga", "Ga", "Ga", "N", "N", "N", "Ga", "N", "N", "N", "Al", "Al", "N", "Al", "N", "Al", "N", "Ga", "N", "Ga", "Ga", "N", "N", "Ga", "Al", "N", "Al", "N", "N", "Al", "Al", "N", "N", "N", "N", "N", "Ga", "Ga", "Ga", "Ga", "Al", "N", "Al", "N", "Al", "N", "Al", "N", "Ga", "N", "Ga", "N", "Ga", "N", "Ga", "N", "Al", "N", "Al", "N", "Al", "N", "Al", "N", "Ga", "N", "Ga", "N", "Ga", "N", "Ga", "N", "Al", "N", "Al", "N", "Al", "N", "Al", "N", "Ga", "N", "Ga", "N", "Ga", "N", "Ga", "N", "Al", "N", "Al", "N", "Al", "N", "Al", "N", "Ga", "N", "Ga", "N", "Ga", "N", "Ga", "N", "Al", "N", "Al", "N", "Al", "N", "Al", "N", "Ga", "N", "Ga", "N", "Ga", "N", "Ga", "N", "Al", "Al", "Al", "N", "N", "Al", "N", "N", "N", "N", "Ga", "Ga", "Ga", "N", "N", "Ga", "Al", "Al", "N", "N", "N", "Al", "Al", "N", "N", "Ga", "N", "N", "N", "Ga", "Ga", "Ga", "B", "Ni", "Ni", "Ni", "Ni", "Ni", "Ni", "Ni", "Ni", "B", "Ni", "Ni", "B", "B", "Ni", "B", "Ni", "B", "B", "Ni", "Ni", "Ni", "Ni", "Ni", "Ni", "Ni", "Ni", "Ni", "Ni", "Ni", "Ni", "Ni", "Ni", "Ni", "B", "B", "B", "Ni", "Ni", "Ni", "B", "B", "B", "Ni", "Ni", "Ni", "Ni", "Ni", "Ni", "Ni", "Ni", "Ni", "Ni", "Ni", "Ni", "Ni", "Ni", "Ni", "Ni", "Ni", "Ni", "B", "B", "B", "B", "B", "B"], "cartesian_positions_angstrom": [[-1.451, 1.078, -17.124], [-9.776, 1.191, -16.941], [-5.666, 0.99, -16.893], [-0.664, 3.713, -17.022], [-4.78, 3.669, -16.883], [-9.009, 3.622, -16.859], [-12.039, 1.761, -16.294], [-3.523, 1.657, -16.172], [-11.175, 4.561, -16.178], [-2.689, 4.535, -16.009], [-7.684, 1.738, -15.818], [-6.958, 4.301, -15.804], [-12.356, 3.376, -15.202], [-3.727, 3.262, -15.122], [-10.407, 2.623, -14.95], [-5.483, 2.407, -14.921], [-1.65, 2.542, -14.969], [-8.466, 3.344, -14.884], [-9.215, 5.183, -14.81], [-0.605, 5.223, -14.826], [-6.659, 0.724, -14.42], [-4.703, 4.936, -14.426], [-2.52, 0.616, -14.396], [-10.831, 0.843, -13.572], [-6.674, 3.358, -13.262], [0.047, 2.561, -13.269], [-3.39, 2.559, -13.2], [-3.231, 0.594, -13.168], [-6.354, 0.256, -13.143], [-12.181, 0.618, -13.132], [-9.188, 2.598, -13.023], [-9.558, 0.659, -12.944], [-12.568, 3.202, -11.432], [-3.172, 3.209, -11.41], [-3.15, 5.096, -11.401], [-12.524, 5.091, -11.387], [-6.322, 3.256, -11.303], [-6.288, 0.061, -11.29], [-9.436, 3.233, -11.242], [-9.433, 5.104, -11.225], [-1.555, 0.57, -10.516], [-1.572, 2.533, -10.526], [-4.693, 0.603, -10.446], [-4.74, 2.558, -10.47], [-11.033, 2.531, -10.431], [-7.851, 0.613, -10.377], [-11.022, 0.581, -10.37], [-7.848, 2.562, -10.373], [-1.567, 5.103, -8.672], [-1.573, 3.202, -8.693], [-4.707, 5.112, -8.632], [-4.716, 3.217, -8.643], [-11.024, 3.208, -8.614], [-11.021, 5.101, -8.586], [-7.856, 5.113, -8.578], [-7.862, 3.223, -8.569], [-3.13, 0.584, -7.737], [-0.022, 0.581, -7.714], [-6.271, 0.592, -7.704], [-9.44, 0.586, -7.694], [-3.137, 2.549, -7.745], [-0.02, 2.543, -7.727], [-6.275, 2.553, -7.704], [-9.449, 2.546, -7.703], [-6.286, 0.01, -5.894], [-6.287, 3.215, -5.893], [-3.141, 0.01, -5.913], [-3.143, 3.209, -5.92], [-12.588, 0.008, -5.9], [-12.586, 3.21, -5.909], [-9.437, 0.008, -5.888], [-9.439, 3.213, -5.892], [-7.864, 2.55, -4.994], [-7.864, 0.584, -4.994], [-4.718, 2.55, -4.994], [-4.718, 0.584, -4.994], [-1.573, 2.55, -4.994], [-1.573, 0.584, -4.994], [-11.009, 2.55, -4.994], [-11.009, 0.584, -4.994], [-4.718, 0.012, -3.178], [-4.718, 3.217, -3.178], [-1.573, 0.012, -3.178], [-1.573, 3.217, -3.178], [-11.009, 0.012, -3.178], [-11.009, 3.217, -3.178], [-7.864, 0.012, -3.178], [-7.864, 3.217, -3.178], [-6.291, 2.55, -2.27], [-6.291, 0.584, -2.27], [-3.145, 2.55, -2.27], [-3.145, 0.584, -2.27], [-12.582, 2.55, -2.27], [-12.582, 0.584, -2.27], [-9.436, 2.55, -2.27], [-9.436, 0.584, -2.27], [-3.145, 0.012, -0.454], [-3.145, 3.217, -0.454], [-12.582, 0.012, -0.454], [-12.582, 3.217, -0.454], [-9.436, 0.012, -0.454], [-9.436, 3.217, -0.454], [-6.291, 0.012, -0.454], [-6.291, 3.217, -0.454], [-4.718, 2.55, 0.454], [-4.718, 0.584, 0.454], [-1.573, 2.55, 0.454], [-1.573, 0.584, 0.454], [-11.009, 2.55, 0.454], [-11.009, 0.584, 0.454], [-7.864, 2.55, 0.454], [-7.864, 0.584, 0.454], [-1.573, 0.012, 2.27], [-1.573, 3.217, 2.27], [-11.009, 0.012, 2.27], [-11.009, 3.217, 2.27], [-7.864, 0.012, 2.27], [-7.864, 3.217, 2.27], [-4.718, 0.012, 2.27], [-4.718, 3.217, 2.27], [-3.145, 2.55, 3.178], [-3.145, 0.584, 3.178], [-12.582, 2.55, 3.178], [-12.582, 0.584, 3.178], [-9.436, 2.55, 3.178], [-9.436, 0.584, 3.178], [-6.291, 2.55, 3.178], [-6.291, 0.584, 3.178], [-12.582, 0.012, 4.994], [-12.582, 3.217, 4.994], [-9.436, 0.012, 4.994], [-9.436, 3.217, 4.994], [-6.291, 0.012, 4.994], [-6.291, 3.217, 4.994], [-3.145, 0.012, 4.994], [-3.145, 3.217, 4.994], [-1.567, 2.552, 5.909], [-1.569, 0.591, 5.89], [-11.016, 2.555, 5.926], [-11.012, 0.587, 5.916], [-7.867, 2.548, 5.897], [-7.867, 0.588, 5.887], [-4.715, 2.544, 5.884], [-4.719, 0.589, 5.871], [-4.717, 5.1, 7.673], [-7.884, 5.106, 7.7], [-1.559, 5.117, 7.708], [-4.707, 3.211, 7.686], [-7.872, 3.211, 7.71], [-11.026, 5.12, 7.756], [-1.56, 3.223, 7.722], [-11.033, 3.219, 7.755], [-6.291, 0.58, 8.552], [-3.154, 0.593, 8.55], [-6.275, 2.533, 8.572], [-9.443, 2.543, 8.626], [-3.138, 2.544, 8.609], [-9.435, 0.587, 8.632], [-0.023, 0.601, 8.66], [-0.025, 2.561, 8.701], [-6.326, 5.08, 10.339], [-3.102, 5.116, 10.341], [-6.255, 3.213, 10.372], [-3.145, 3.241, 10.4], [-9.42, 3.235, 10.447], [-9.433, 5.121, 10.488], [-0.06, 0.07, 10.535], [-0.047, 3.272, 10.553], [-4.748, 0.619, 11.173], [-7.816, 2.521, 11.263], [-11.018, 0.653, 11.259], [-7.816, 0.596, 11.244], [-1.668, 0.688, 11.284], [-10.973, 2.577, 11.355], [-4.731, 2.636, 11.405], [-1.637, 2.602, 11.52], [-4.418, 0.091, 12.435], [-7.202, 0.862, 13.096], [-2.583, 0.756, 13.115], [-11.115, 0.814, 13.169], [-3.536, 3.551, 13.208], [-12.0, 3.495, 13.248], [-7.952, 3.568, 13.314], [-5.732, 2.712, 14.218], [-1.516, 2.656, 14.301], [-3.842, 1.974, 14.352], [-9.992, 2.68, 14.41], [-4.798, 0.195, 14.32], [-12.228, 1.96, 14.424], [-8.137, 1.994, 14.443], [-0.502, 0.15, 14.503], [-10.835, 4.486, 14.499], [-9.032, 0.173, 14.538], [-6.621, 4.518, 14.42], [-2.271, 4.47, 14.516], [-6.931, 0.964, 15.597], [-2.752, 0.922, 15.625], [-11.138, 0.931, 15.713], [-3.522, 3.459, 15.668], [-11.963, 3.437, 15.74], [-7.74, 3.488, 15.705], [-9.867, 4.168, 16.554], [-1.465, 4.203, 16.552], [-5.631, 4.204, 16.45], [-9.04, 1.672, 16.539], [-0.684, 1.634, 16.54], [-4.847, 1.658, 16.447], [-6.829, 2.422, 17.731], [-11.08, 2.396, 17.814], [-2.654, 2.419, 17.793], [-8.671, 3.163, 17.807], [-0.342, 3.135, 17.822], [-4.494, 3.154, 17.722], [-7.838, 4.994, 17.749], [-12.055, 4.959, 17.822], [-3.638, 4.977, 17.755], [-10.21, 0.594, 17.78], [-1.801, 0.6, 17.83], [-5.979, 0.604, 17.715], [-9.072, 1.637, 19.04], [-0.67, 1.645, 19.1], [-4.841, 1.644, 18.979], [-9.867, 4.186, 19.034], [-1.46, 4.207, 19.099], [-5.626, 4.21, 18.988], [-6.948, 0.929, 19.827], [-11.171, 0.88, 19.932], [-2.767, 0.955, 19.916], [-7.743, 3.49, 19.797], [-11.96, 3.469, 19.929], [-3.555, 3.471, 19.89], [-8.985, 0.143, 21.135], [-0.552, 0.124, 21.291], [-4.74, 0.198, 21.138], [-9.98, 2.68, 21.12], [-1.554, 2.694, 21.238], [-5.715, 2.713, 21.026], [-6.575, 4.539, 21.076], [-10.849, 4.497, 21.238], [-2.39, 4.535, 21.114], [-8.153, 1.959, 21.015], [-12.309, 1.929, 21.15], [-3.857, 2.013, 21.219]]}}], "notes_on_the_results": {"notes": ["the search could add or remove atoms at the chemical potentials given, as if from a reservoir, and the interface energy includes what that gained; had the two crystals been their only source, with pure elements left over or the alloy's proportions shifted, the same cells would give 2.21 J/m², or less if those elements reacted in turn"]}, "run_times": ["structure search with the learned potential PET-MAD, 2 runs (117 to 243 atoms): 501 to 2,142 s each on 16 vCPUs (AMD EPYC, Intel Xeon).", "r²SCAN relaxation in our DFT code, 2 runs (117 to 243 atoms): 125 to 769 s each on 16 vCPUs (AMD EPYC).", "r²SCAN single point in our DFT code (117 atoms): 600 s on 16 vCPUs (AMD EPYC).", "r²SCAN single point in our DFT code (243 atoms): 281 s on 16 vCPUs (AMD EPYC)."]}